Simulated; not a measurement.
{"formula": "Fe4Si", "space_group": "I4/m", "property": "optical response and colour of a metal", "method": {"name": "r²SCAN", "program": "dft", "known_error": "In our tests on 21 metals, its reflectance near 633 nm missed the measured one by 4 percentage points in the median, but by 19 to 28 in copper, TiN and AuAl₂, and in an earlier test by 38 in VN."}, "notes": ["The spectrum is that of independent particles, without local fields or spin–orbit coupling. The free electrons' damping isn't calculated, but taken as 0.1 eV. The transitions between bands are smeared by 0.1 eV, and their lifetimes, which would smooth peaks and dips, are left out.", "A reflectance is a flat surface's at normal incidence, and the colour is that of its mirror reflection in daylight. They and ε are means over polarisations. The film is free-standing and has that mean ε, and the sunlight is AM1.5G. The sphere is far smaller than the wavelength, and a value for a range is a mean over photon energy.", "These are the figures of the magnetic order that is given, and can change much with that order. The plasma energy and colour can be far off if the moments are false.", "The lowest plasmon is taken as the first energy at which ε₁ rises through zero with an ε₂ under 2, or under 5 if that zero is sharp. The strongest peak of energy loss can lie far higher. Over 8 eV ε₁ often grazes zero, so the plasmon can be many eV wide, and another zero could have counted. Its energy hasn't been tested against measurement.", "The remaining notes are on the crystal's structure and ground state.", "r²SCAN puts the magnetic metals Cr, Fe and Co too low in energy beside many of their compounds, so one that has been made can seem unstable, most of all where that element is among its competing phases.", "r²SCAN can give a metal moments that are too large, or that the real one lacks, and can choose the wrong order."], "values": {"unscreened_plasma_energy_of_free_electrons_eV": 5.95, "polarisation_of_plasmon_and_onset": "none, as they are those of the mean ε", "lowest_plasmon_eV": 19.26, "interband_onset_eV": null, "reflectance_percent": {"450 nm": 52, "550 nm": 54, "633 nm": 55, "650 nm": 56}, "permittivity_at_633_nm": {"ε1": -3.2, "ε2": 17}, "interband_ε2": {"0.5 eV": 75, "0.75 eV": 38, "1 eV": 26, "1.25 eV": 21, "1.5 eV": 18, "2 eV": 17, "3 eV": 13, "5 eV": 6.6}, "plasmonic_quality_−ε1/ε2_at_633_nm": 0.19, "colour_CIELAB": {"L*": 78, "a*": 0, "b*": 2, "C*": 2}, "sunlight_absorbed_by_an_opaque_piece_percent": 36, "daylight_through_a_10_nm_film_percent": 26, "width_of_hyperbolic_range_eV": 0.0, "absorption_of_a_small_sphere_in_water_um2_per_um3": {"400 to 700 nm": 17, "700 to 1350 nm": 5.6}, "mean_interband_ε2_from_800_to_2500_nm": 32}, "structure": {"cell": {"a": 5.482, "c": 3.862}, "sites": [["Fe", "8h", 0.2038, 0.3953, 0], ["Si", "2a", 0, 0, 0]], "relaxed_in": "r²SCAN", "starting_structure": "a calculated one from the Alexandria database"}, "ground_state": {"method": "r²SCAN", "program": "dft", "energy_above_hull_meV_per_atom": 61, "magnetic_order": "ferromagnetic"}, "notes_on_the_results": {"notes": ["The free electrons' plasma energy is 5.95 eV (5.9 across c and 6.0 along c). The mean ε₁ first rises through zero at 5.53 eV, but with an ε₂ of 6.1 that is too damped to count as a plasmon. The lowest zero that is sharp, or has little loss, is the plasmon at 19.26 eV.", "The mean ε₂ of the transitions between bands is already over 1 at 0.3 eV, the lowest energy that is looked at, so no onset is given. A clear window, in which it stays under 1 just above the plasmon, is looked for only where the plasmon lies under 5 eV.", "The absorption of a small sphere of it in water has no strong, clear peak between 0.5 and 5 eV, but rises to 67 μm² per μm³ by 5 eV. The sphere's plasmon needs ε₁ near −3.5 and a small ε₂.", "From 6.66 eV to 8 eV, the highest that is looked at, ε₁ is negative for one polarisation and positive for another, and that is the widest of several such stretches. But to count as hyperbolic it has to be larger in size than ε₂ in both, and no such range is 0.05 eV wide. Within that stretch it comes nearest at 7.99 eV, where ε is −0.95 + 5.7i across c and 0.87 + 6.1i along c."]}, "run_times": {"this_property": ["r²SCAN single point with independent-particle optics (5 atoms, 2,048 k-points, 40 empty bands, spin-polarised): 7.8 min on 16 vCPUs (AMD EPYC)."]}}